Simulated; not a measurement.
{"formula": "MnSnSe3", "space_group": "P2_1/m", "property": "magnetic moments under pressure", "method": {"name": "r²SCAN+rVV10, from cells of slightly less and more volume with the shape and atoms relaxed, at 0 K", "program": "dft", "known_error": "In our tests of r²SCAN on three strongly magnetic metals, the net moment's fall with pressure was within 12% of the measured one in two of them, but three times too small in YFe₂, and in 29 crystals whose d ln m/d ln V was 1 or more, another meta-GGA found no magnetic order in half, and typically differed by a factor of two in the rest."}, "notes": ["Its molecules, chains or layers are only weakly bound to one another, so the modulus, and any slope per GPa, is rough.", "The values leave out spin–orbit coupling.", "The remaining notes are on the crystal's structure and ground state.", "Without a U, r²SCAN+rVV10 can turn an insulating sulfide or selenide with moments into a metal, as r²SCAN did GaV₄S₈ in our tests, though most such metals had no gap in HSE06 either.", "r²SCAN+rVV10 can give a metal moments that are too large, or that the real one lacks, and can choose the wrong order."], "values": {"log_moment_slope_with_log_volume": 0.21, "hydrostatic_bulk_modulus_GPa": 32.5}, "structure": {"cell": {"a": 6.655, "b": 3.821, "c": 9.356, "beta": 90.6}, "sites": [["Mn", "2e", 0.0782, 0.25, 0.3199], ["Sn", "2e", 0.4214, 0.25, 0.698], ["Se", "2e", 0.075, 0.25, 0.8261], ["Se", "2e", 0.3899, 0.25, 0.1585], ["Se", "2e", 0.7633, 0.25, 0.5048]], "relaxed_in": "r²SCAN+rVV10", "starting_structure": "a calculated one from the Alexandria database"}, "ground_state": {"method": "r²SCAN+rVV10", "program": "dft", "energy_above_hull_meV_per_atom": 52, "magnetic_order": "antiferromagnetic"}, "notes_on_the_results": {"notes": ["With 2% less and more volume (steps of 0.02 in ln V), and the shape and atoms relaxed, in the same magnetic order, the pressure changes by +0.73 and −0.57 GPa, which is a bulk modulus of 32.5 GPa. Each 1% of volume changes a by 0.14%, b by 0.20% and c by 0.67%, and the angles too.", "The integral of the spin density's size, which is 0.95 μB per atom, changes by −0.45% when squeezed and by +0.41% when stretched, so d ln m/d ln V is 0.21."]}, "run_times": {"this_property": ["r²SCAN+rVV10 relaxation in a fixed cell, 9 runs (20 atoms, 192 k-points, spin-polarised): from 90 s (3 steps) to 2.5 min (5 steps) on 16 vCPUs (Intel Xeon), summing to 18 min."]}}